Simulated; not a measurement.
{"formula": "CsTl2PbBr5", "space_group": "Immm", "property": "effective masses", "method": {"name": "r²SCAN+rVV10 without spin–orbit coupling or phonons, as the bare bands' conductivity masses, averaged over each edge's carriers at 300 K", "program": "The DFT code and BoltzTraP2 26.3.1", "known_error": "Without spin–orbit coupling, masses in compounds of Tl, Pb, Bi, Po or At can be far off, and in our tests on two lead chalcogenides were about four times the measured ones or more."}, "notes": ["A carrier's mass is the harmonic mean over directions.", "The distance to the next band is the least at one k-point, among the states within 0.1 eV of the edge.", "Spin–orbit coupling on its heavy atoms can change the masses markedly.", "Coordinates of k are in the reciprocal axes of the conventional cell.", "The remaining notes are on the crystal's structure and ground state.", "Without spin–orbit coupling, the gap in r²SCAN+rVV10 of a halide of Tl or Pb is typically about 10% too narrow.", "With spin–orbit coupling a gap in r²SCAN+rVV10 is usually too narrow, so it needn't be nearer the real one than the gap without."], "values": {"electron_mass_mₑ": 0.35, "electron_masses_by_direction_mₑ": {"along a": 0.14, "along b": 0.94, "along c": 1.5}, "electron_density_of_states_mass_mₑ": 0.78, "effective_density_of_conduction_states_at_300_K_per_cm3": 1.7e+19, "conduction_bottom_at": "zone-boundary point k = (0.5, 0, 0.5)", "distance_to_the_next_conduction_band_eV": 0.43, "hole_mass_mₑ": 0.48, "hole_masses_by_direction_mₑ": {"along a": 0.26, "along c": 0.55, "along b": 1.7}, "hole_density_of_states_mass_mₑ": 0.92, "effective_density_of_valence_states_at_300_K_per_cm3": 2.2e+19, "valence_top_at": "zone-boundary point k = (0.5, 0, 0.5)", "distance_to_the_next_valence_band_eV": 0.89}, "structure": {"cell": {"a": 5.7, "b": 7.918, "c": 16.012}, "sites": [["Cs", "2a", 0, 0, 0], ["Tl", "4j", 0.5, 0, 0.2926], ["Pb", "2c", 0.5, 0.5, 0], ["Br", "2d", 0.5, 0, 0.5], ["Br", "8l", 0, 0.2543, 0.3622]], "relaxed_in": "r²SCAN+rVV10", "starting_structure": "a calculated one from the Alexandria database"}, "ground_state": {"method": "r²SCAN+rVV10", "program": "dft", "energy_above_hull_meV_per_atom": 78, "magnetic_order": "none"}, "run_times": {"this_property": ["r²SCAN+rVV10 single point with band energies (9 atoms, 24 k-points, bands at 34 k-points): 14 s on 4 vCPUs (Intel Xeon).", "r²SCAN+rVV10 single point with band energies, 5 runs (9 atoms, 24 k-points): from 11 s (bands at 262 k-points) to 28 s (bands at 320 k-points) on 16 vCPUs (Intel Xeon), summing to 91 s.", "BoltzTraP2, band interpolation and Boltzmann transport (9 atoms, 3 bands, 676 irreducible k-points): 11 s on 4 vCPUs (AMD EPYC).", "Together these used 26 vCPU-minutes."]}}